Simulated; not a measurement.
{"formula": "CaMgSi2O6", "space_group": "C2/c", "property": "elastic stiffness", "method": {"name": "r²SCAN, from the stresses under strains of about 1% with the atoms relaxed, at 0 K", "program": "dft", "known_error": "In our tests of r²SCAN on semiconductors and insulators without moments, the bulk modulus was typically 6% from the measured one (167 crystals), and the shear modulus 4%, mostly too high (57)."}, "notes": ["The constants are the independent ones, in Voigt's notation, with x along a and y in the plane of a and b.", "The first three moduli are a polycrystal's, as Hill's means of Reuss's and Voigt's bounds, and they give the sound speeds and the Debye temperature. The hydrostatic bulk modulus is a single crystal's, in the limit of zero pressure. The minimum conductivity is Cahill's estimate of what vibrations alone would carry in the same solid fully disordered, at high temperature, and isn't the crystal's.", "An elastically stable crystal can still have unstable vibrations.", "The remaining notes are on the crystal's structure and ground state.", "A crystal with this formula and space group has been made, but this one began from another, predicted structure, and needn't have the same arrangement of atoms.", "The gap in r²SCAN is typically 20 to 30% too narrow, by our tests."], "values": {"bulk_modulus_GPa": 79.7, "shear_modulus_GPa": 49.6, "young_modulus_GPa": 123, "poisson_ratio": 0.24, "elastically_stable": true, "elastic_constants_GPa": {"C11": 158, "C12": 75.6, "C13": 58.8, "C22": 100, "C23": 30.2, "C33": 171, "C44": 64.6, "C55": 52.3, "C66": 61.8, "C15": 15.8, "C25": 5.7, "C35": 9.2, "C46": 0.4}, "density_g_per_cm3": 2.89, "hydrostatic_bulk_modulus_GPa": 75.2, "bulk_modulus_bounds_GPa": [75.2, 84.2], "shear_modulus_bounds_GPa": [45.8, 53.4], "universal_anisotropy_index": 0.95, "bulk_over_shear_modulus": 1.61, "young_moduli_along_x_y_z_GPa": [91.2, 63.8, 149], "linear_compressibilities_along_x_y_z_per_TPa": [1.16, 7.98, 4.15], "longitudinal_sound_speed_km_per_s": 7.1, "transverse_sound_speed_km_per_s": 4.14, "mean_sound_speed_km_per_s": 4.59, "debye_temperature_K": 590, "minimum_lattice_thermal_conductivity_W_per_m_K": 1.6}, "measured": ["Measured: Debye temperature 662 K (298 K, from elastic constants).", "Measured: Poisson's ratio 0.26 (diopside, polycrystal, quasi-isotropic average).", "Measured: Poisson's ratio 0.26 (diopside).", "Measured: Poisson's ratio 0.25 (diopside, isotropic Voigt-Reuss-Hill average from single-crystal elastic constants).", "Measured: Young's modulus 165 GPa (diopside, polycrystal, quasi-isotropic average).", "Measured: Young's modulus 160.3 GPa (diopside, isotropic mean value for mineral).", "Measured: Young's modulus 160.3 GPa (diopside).", "Measured: bulk modulus 113 GPa (diopside, single crystal, isothermal, static compression).", "Measured: bulk modulus 114 GPa (diopside, 300 K).", "Measured: bulk modulus 113 GPa (clinopyroxene, elasticity measurement).", "Measured: density 3.29 g/cm³ (diopside, typical natural mineral).", "Measured: density 3.277 g/cm³ (diopside, 298 K, X-ray diffraction).", "Measured: density 3.3 g/cm³ (diopside, monoclinic).", "Measured: longitudinal speed of sound 8.06 km/s (diopside, 298 K, Voigt-Reuss-Hill average).", "Measured: longitudinal speed of sound 7.7 km/s (diopside).", "Measured: longitudinal speed of sound 7800 m/s (diopside, isotropic average, natural mineral).", "Measured: mean speed of sound 4.989 km/s (measured elastic constants).", "Measured: shear modulus 67 GPa (Ca-pyroxene).", "Measured: shear modulus 67 GPa (pyroxene, 300 K).", "Measured: transverse speed of sound 4.39 km/s (diopside).", "Measured: transverse speed of sound 4.44 km/s (diopside).", "Measured: transverse speed of sound 4380 m/s (diopside, isotropic Voigt-Reuss-Hill average from single-crystal elastic constants)."], "structure": {"cell": {"a": 10.279, "b": 9.494, "c": 5.51, "beta": 112.22}, "sites": [["Ca", "4e", 0, 0.1065, 0.25], ["Mg", "4e", 0, 0.7484, 0.25], ["Si", "8f", 0.2044, 0.4161, 0.1759], ["O", "8f", 0.1148, 0.274, 0.1232], ["O", "8f", 0.1262, 0.0996, 0.6934], ["O", "8f", 0.1588, 0.4813, 0.8741]], "relaxed_in": "r²SCAN", "starting_structure": "a calculated one from the Alexandria database"}, "ground_state": {"method": "r²SCAN", "program": "dft", "energy_above_hull_meV_per_atom": 80, "magnetic_order": "none"}, "notes_on_the_results": {"notes": ["The remaining notes are on the crystal's structure and ground state.", "The crystal lies 80 meV per atom above another structure of this formula, a measured one (COD 1000007) in space group C2/c too but with its atoms arranged differently."]}, "run_times": {"this_property": ["r²SCAN relaxation in a fixed cell for the elastic constants, 9 runs (20 atoms, 75 k-points): from 9 s (5 steps) to 38 s (6 steps) on 16 vCPUs, summing to 3.2 min."]}}